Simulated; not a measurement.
{"formula": "C5H11CuNO7S", "space_group": "P2_1", "property": "relaxed structure and formation energy", "method": {"name": "r²SCAN+rVV10", "program": "dft", "known_error": "On molecular and organic crystals with hydrogen in our tests, none with a Hubbard U, it put 14 formation energies 0.1 eV per atom below their measured enthalpies, and made volumes 5% too small, on average. Its competing phases and elements may have used any of our builds. Put on one zero, their energies agreed within 0.13 meV per atom in nine of ten, but about one magnetic run in fifty ended in another state."}, "notes": ["The hull is built from a list of measured and predicted phases of these elements, in the same method. Most of those were relaxed by a learned potential and then loosely by DFT, which in a few left the potential's cell as it was.", "In our tests the cohesive energies of 22 transition metals missed by 0.4 eV per atom on average, and a compound carries its elements' errors in proportion.", "The formation energy leaves out zero-point energy, which matters with so much hydrogen, and in our tests those of compounds rich in N–H bonds lay 0.06 to 0.19 eV per atom below their measured enthalpies.", "An organic compound can lie far above the hull and still keep, since its bonds change only over high barriers.", "The groups are judged by their atoms' distances, and leave out bonds to metals.", "A label such as H1 counts that element's sites, in the structure's order.", "The formation energy is relative to N₂ molecules, H₂ molecules, fcc Cu, graphite, O₂ molecules and orthorhombic S₈.", "Another structure of this formula may hold other molecules, as an isomer does, and then isn't a form of the same compound.", "r²SCAN binds monovalent Cu in oxides too weakly against divalent Cu and the metal, by about 0.1 eV for each Cu atom in our test against measurement. So it makes Cu₂O unstable against CuO and Cu, though the real one is stable.", "Its gap is called direct or indirect in the zone of the magnetic cell, which is twice as large as the crystal's primitive cell and folds its bands.", "Without a U, the gap in r²SCAN+rVV10 of a compound with moments on an open d shell can be several times too narrow.", "r²SCAN+rVV10 can choose the wrong magnetic order, or give one to a crystal that really has none."], "values": {"formation_energy_eV_per_atom": -0.696, "energy_above_hull_meV_per_atom": 147, "cohesive_energy_eV_per_atom": 4.4, "band_gap_eV": 1.61, "gap_is_direct": false, "least_direct_gap_eV": 1.62, "density_g_per_cm3": 2.09, "volume_Å3_per_atom": 8.95, "magnetic_order": "antiferromagnetic", "kind_of_order_is_decided_in_this_method": true, "net_moment_μB_per_formula_unit": 0.0, "covalent_groups_of_non_metals_per_formula_unit": {"C5H5NO4S": 1, "H2O": 3}, "dimensions_of_bonding": 1, "is_polar": true, "nearest_neighbours_Å": {"H–O": 0.98, "N–H": 1.03, "H–C": 1.09, "C–O": 1.24, "C–S": 1.81, "Cu–O": 1.95}, "neighbours": {"N": "1 H at 1.03 Å, 2 C at 1.47 and 1.48 Å (C–N–C 113°) and 1 Cu at 2.01 Å", "H1, H3, H8 and H10": "1 C at 1.09 Å", "H2, H4 and H6": "1 O at 0.98 Å, facing 1 O at 1.79 to 1.92 Å (O–H···O 153 to 163°)", "H5": "1 N at 1.03 Å, facing 1 O at 1.86 Å (N–H···O 167°)", "H7, H9 and H11": "1 O at 0.98 to 0.99 Å, facing 1 O at 1.65 to 1.70 Å (O–H···O 169 to 177°)", "Cu": "5 O (3 at 1.95 to 1.97 and 2 at 2.32 to 2.48 Å) and 1 N at 2.01 Å [CuO₅N octahedron, uneven bonds, angles 77 to 97°]", "C1": "1 H at 1.09 Å, 1 N at 1.47 Å, 1 C at 1.52 Å (N–C–C 112°) and 1 S at 1.83 Å", "C2 and C5": "2 O at 1.24 to 1.28 Å (123 to 125° apart) and 1 C at 1.52 to 1.53 Å", "C3": "2 H at 1.09 Å (109° apart), 1 C at 1.53 Å and 1 S at 1.81 Å (C–C–S 104°)", "C4": "1 H at 1.09 Å, 1 N at 1.48 Å and 2 C at 1.53 Å", "O1": "1 C at 1.24 Å and 1 Cu at 2.32 Å (C–O–Cu 105°)", "O2 and O4": "1 C at 1.28 Å and 1 Cu at 1.95 to 1.96 Å (C–O–Cu 116 to 122°)", "O3": "2 H at 0.98 Å (107° apart) and 1 Cu at 2.48 Å", "O5": "2 H at 0.98 and 0.99 Å (111° apart) and 1 Cu at 1.97 Å", "O6": "2 H at 0.98 Å (107° apart)", "O7": "1 C at 1.24 Å", "S": "2 C at 1.81 and 1.83 Å (91° apart)"}, "shortest_distances_of_other_pairs_Å": {"Cu–C": 2.75}, "lowest_mixture_of_other_formulas": [{"formula": "NH4HCO3", "space_group": "Pccn", "share_of_atoms": 0.385, "formation_energy_eV_per_atom": -0.965, "structure_is_from": "the Materials Project"}, {"formula": "H2O", "space_group": "R-3", "share_of_atoms": 0.346, "formation_energy_eV_per_atom": -1.067, "structure_is_from": "the Materials Project"}, {"formula": "C", "share_of_atoms": 0.135}, {"formula": "CuS", "space_group": "R-3m", "share_of_atoms": 0.077, "formation_energy_eV_per_atom": -0.291, "structure_is_from": "our own calculations"}, {"formula": "CO2", "space_group": "Pa-3", "share_of_atoms": 0.058, "formation_energy_eV_per_atom": -1.384, "structure_is_from": "the Materials Project"}], "energy_above_that_mixture_meV_per_atom": 147}, "measured": ["The calculation began from the structure of COD 4334334 (Inorganic Chemistry, 2013, doi:10.1021/ic302711b).", "Measured: volume 9.38 Å³/atom (293 K, diffraction)."], "structure": {"cell": {"a": 5.051, "b": 9.686, "c": 9.773, "beta": 103.14}, "sites": [["N", "2a", 0.1673, -0.0002, 0.2549], ["H", "2a", 0.0512, 0.9467, 0.0423], ["H", "2a", 0.3336, 0.6543, 0.2695], ["H", "2a", 0.2033, 0.3439, 0.2119], ["H", "2a", 0.1851, 0.105, 0.7632], ["H", "2a", 0.3359, 0.9458, 0.2434], ["H", "2a", 0.1944, 0.6393, 0.3974], ["H", "2a", 0.3531, 0.9603, 0.6299], ["H", "2a", 0.3925, 0.2254, 0.1322], ["H", "2a", 0.4159, 0.0199, 0.8637], ["H", "2a", 0.4664, 0.1338, 0.3644], ["H", "2a", 0.4718, 0.3739, 0.463], ["Cu", "2a", 0.0132, 0.891, 0.3932], ["C", "2a", 0.0331, 0.5029, 0.8806], ["C", "2a", 0.0916, 0.1887, 0.4141], ["C", "2a", 0.2217, 0.2361, 0.1826], ["C", "2a", 0.2529, 0.1391, 0.3087], ["C", "2a", 0.3034, 0.4398, 0.8712], ["O", "2a", 0.0946, 0.6168, 0.5599], ["O", "2a", 0.1692, 0.3045, 0.4721], ["O", "2a", 0.1678, 0.6741, 0.3014], ["O", "2a", 0.3163, 0.3812, 0.7555], ["O", "2a", 0.3534, 0.9189, 0.5367], ["O", "2a", 0.3589, 0.0582, 0.7683], ["O", "2a", 0.5, 0.4494, 0.9728], ["S", "2a", 0.0949, 0.6836, 0.9341]], "relaxed_in": "r²SCAN+rVV10", "before_relaxation": {"source": "a measured one from the Crystallography Open Database", "space_group": "P2_1", "cell": {"a": 5.172, "b": 9.773, "c": 9.867, "beta": 102.08}, "sites": [["N", "2a", 0.17, 0, 0.2586], ["H", "2a", 0.0568, 0.9527, 0.0571], ["H", "2a", 0.16, 0.674, 0.213], ["H", "2a", 0.2191, 0.329, 0.2138], ["H", "2a", 0.31, 0.133, 0.782], ["H", "2a", 0.3173, 0.955, 0.2459], ["H", "2a", 0.32, 0.647, 0.339], ["H", "2a", 0.358, 0.936, 0.625], ["H", "2a", 0.3754, 0.2224, 0.141], ["H", "2a", 0.41, 0.02, 0.859], ["H", "2a", 0.44, 0.135, 0.3572], ["H", "2a", 0.499, 0.435, 0.479], ["Cu", "2a", 0.0188, 0.8939, 0.3992], ["C", "2a", 0.016, 0.5018, 0.8729], ["C", "2a", 0.095, 0.1917, 0.4169], ["C", "2a", 0.228, 0.234, 0.1866], ["C", "2a", 0.253, 0.1391, 0.311], ["C", "2a", 0.289, 0.4375, 0.8603], ["O", "2a", 0.071, 0.6154, 0.5526], ["O", "2a", 0.1638, 0.3087, 0.4672], ["O", "2a", 0.178, 0.6829, 0.3004], ["O", "2a", 0.2987, 0.3848, 0.7473], ["O", "2a", 0.3538, 0.9146, 0.5411], ["O", "2a", 0.36, 0.0508, 0.7773], ["O", "2a", 0.473, 0.4464, 0.961], ["S", "2a", 0.0828, 0.679, 0.9254]]}}, "notes_on_the_results": {"notes": ["DFT reaches this structure both by itself and after a learned potential has taken the relaxation's first steps. No distortion of lower symmetry was looked for, except any that an order of spins or orbitals brings, so the crystal may be unstable against one.", "The strongest bonds, judged by their lengths, form chains and separate H₂O groups, and the shortest contact between those is H–O at 1.65 Å. Between atoms other than H it is O–O at 2.63 Å.", "The CuS in the mixture lies 8 meV per atom below a measured form, which is in space group P6_3/mmc (COD 9009723).", "Another structure of this formula, in space group P2_1 too, lies 3 meV per atom above the crystal, which counts as a tie, and has nearly the same volume."]}, "run_times": {"relaxation_and_ground_state": ["The learned potential PET-MAD, first guess at the structure, which DFT may not use (52 atoms): 49 s on 4 vCPUs (AMD EPYC).", "r²SCAN+rVV10 single point, 15 runs: from 8 s (52 atoms, 16 k-points, light settings) to 22 s (52 atoms, 20 k-points, spin-polarised) on 16 vCPUs (AMD EPYC), summing to 4.2 min.", "r²SCAN+rVV10 relaxation, 4 runs (spin-polarised): from 63 s (52 atoms, 96 k-points, 2 steps) to 2.0 min (104 atoms, 48 k-points, 3 steps) on 16 vCPUs (AMD EPYC), summing to 6.0 min.", "r²SCAN+rVV10 single point with band energies, 2 runs (104 atoms, 48 k-points, spin-polarised): 2.0 min (bands at 21 k-points) and 3.3 min (bands at 59 k-points) on 16 vCPUs (AMD EPYC).", "Together these used 4.2 vCPU-hours."]}}